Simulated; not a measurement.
{"formula": "Sn3Se2S2", "space_group": "C2/m", "property": "electronic permittivity and Born charges", "method": {"name": "HSE06 perturbation theory, with the ions held, on the structure from r²SCAN+rVV10", "program": "dft", "known_error": "In our tests of HSE06 on 19 crystals without moments, the electronic permittivity was typically 2% from the measured one, and at worst 35% too low."}, "notes": ["The structure's stability wasn't tested in HSE06.", "The values leave out spin–orbit coupling."], "caution": "Some of these results are doubtful; see the notes after them.", "structure": {"cell": {"a": 12.36, "b": 3.861, "c": 9.126, "beta": 116.39}, "sites": [["Sn", "2a", 0, 0, 0], ["Sn", "4i", 0.206, 0, 0.7266], ["Se", "4i", 0.1508, 0, 0.3156], ["S", "4i", 0.3713, 0, 0.0372]], "relaxed_in": "r²SCAN+rVV10", "starting_structure": "a calculated one from the Alexandria database"}, "values": {"electronic_permittivity": null, "refractive_index": null, "principal_refractive_indices": null, "birefringence": null, "reflectance_below_the_gap": null, "electronic_polarisability_Å3_per_formula_unit": null, "electronic_permittivity_tensor": null, "born_charges_e": null}, "ground_state": {"method": "r²SCAN+rVV10", "program": "dft", "energy_above_hull_meV_per_atom": 44, "magnetic_order": "none"}, "notes_on_the_results": {"notes": ["Those differ slightly, which adds to the error of any difference between the runs, and can by itself fail a check.", "The numbers that follow are only as calculated, and are too unsure to count as results. The response to a field didn't converge with the k-points of our usual mesh, and no finer one was run.", "Electronic permittivity ε∞, with the ions held: 8.37 along b, and from 7.03 to 7.43 in the plane of a and c, with a mean of 7.61. Well below the gap and above the vibrations, the mean gives a refractive index of 2.759, and the birefringence is 0.242.", "Born charges in e, as means over directions: Sn1 +4.49 (principal values +2.27, +5.57 and +5.62), Sn2 +2.61 (principal values +1.83, +2.90 and +3.08), Se −2.17 (principal values −2.74, −2.01 and −1.76), S −2.68 (principal values −3.13, −2.65 and −2.26).", "Where the gap without exact exchange is narrow or closed, as it is here, HSE06's electronic permittivity can be far off.", "The remaining notes are on the crystal's structure and ground state.", "The crystal's relaxation began in space group P-1 with 7 atoms in the primitive cell, and ended within 0.03 Å of the higher symmetry of space group C2/m.", "At its size, the gap in r²SCAN+rVV10 is typically 20 to 40% too narrow, by our tests, and can be under half the real one."]}, "run_times": {"this_property": ["HSE06 single point (7 atoms, 48 k-points): 15 s on 16 vCPUs (AMD EPYC).", "HSE06 DFPT permittivity and Born charges with their ground state (7 atoms, 48 k-points): 16 min on 16 vCPUs (AMD EPYC).", "r²SCAN DFPT permittivity and Born charges with their ground state (7 atoms, 48 k-points): 52 s on 16 vCPUs (AMD EPYC).", "r²SCAN DFPT permittivity and Born charges with their ground state (7 atoms, 120 k-points, further k-points of its own for the field's response): 1.7 min on 16 vCPUs (AMD EPYC).", "Together these used 4.9 vCPU-hours."]}}